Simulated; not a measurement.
{"formula": "WMoSn", "space_group": "I4/mmm", "property": "Mössbauer parameters", "of": {"nucleus": "119Sn"}, "method": {"name": "r²SCAN", "program": "dft", "known_error": "In our tests its isomer shifts missed 27 measured ones by 0.12 mm/s on average, and its splittings were typically a quarter off, and too large for tin(II)."}, "notes": ["The parameters are for atoms at rest. Velocities are for the γ ray of 23.87 keV. The splitting has the sign of eQVzz, for the excited level's tabulated quadrupole moment Q of −132 mb (Stone, IAEA, INDC(NDS)-0833, 2021).", "The isomer shift is against CaSnO₃ or SnO₂, from the density at the nucleus by a straight line that is fitted to the measured shifts of 27 sites. How well it ranks similar crystals hasn't been tested.", "Spin–orbit coupling is left out, which can move the gradients at and beside W and Sn. In our tests it moved some heavy elements' by next to nothing, and Bi's in Bi₂Se₃ by over half.", "The remaining notes are on the crystal's structure and ground state.", "r²SCAN puts grey tin, the reference for Sn, about 0.1 eV per atom too far below white tin, the metal (against the real difference in Mehl et al., arXiv:2010.07168). So a metal's formation energy can be about 0.1 eV too high for each Sn atom, as our fit to measured intermetallics also finds, with a wide scatter. That changes its energy above the hull only where elemental Sn is a competing phase."], "structure": {"cell": {"a": 3.195, "c": 21.957}, "sites": [["W", "4e", 0, 0, 0.2126], ["Mo", "4e", 0, 0, 0.3529], ["Sn", "4e", 0, 0, 0.065]], "relaxed_in": "r²SCAN", "starting_structure": "a calculated one from the Alexandria database"}, "values": {"sites": {"Sn": {"isomer_shift_mm_per_s": 1.74, "quadrupole_splitting_mm_per_s": 0.55, "Vzz_1e21_V_per_m2": -6.69, "asymmetry": 0, "Vzz_axis": "along c (towards a neighbouring Sn)"}}}, "ground_state": {"method": "r²SCAN", "program": "dft", "energy_above_hull_meV_per_atom": 47, "magnetic_order": "none"}, "notes_on_the_results": {"notes": ["By Löwdin's projections, Sn's valence shell holds 1.33 s and 2.70 p electrons, of which the p orbital along the axis of Vzz holds 0.95 electrons, and the two across it 0.88 each on average. These counts move charge from anions to cations, so they compare only between sites with like neighbours, and to about 0.03 electron. In our tests an imbalance of under 0.2 electron followed the gradient poorly. In a few test crystals an s electron was worth about +3.6 mm/s of shift, and a p electron −0.4."]}, "run_times": {"this_property": ["r²SCAN single point with electric field gradients (6 atoms, 3,888 k-points): 10 s on 16 vCPUs (AMD EPYC).", "r²SCAN single point with electric field gradients (6 atoms, 1,600 k-points): 18 s on 4 vCPUs (AMD EPYC).", "r²SCAN single point (6 atoms, 1,024 k-points): 21 s on 4 vCPUs (AMD EPYC).", "Together these used 5.3 vCPU-minutes."]}}